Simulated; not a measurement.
{"formula": "C8H12FeKN8", "space_group": "C2/c", "property": "band gap and magnetic moments under pressure", "method": {"name": "r²SCAN+rVV10, from cells of slightly less and more volume with the shape and atoms relaxed, at 0 K", "program": "dft", "known_error": "In our tests of r²SCAN on nine mostly stiff crystals without moments, the gap's dE/d ln V was on average 1.0 eV from the measured one and its dE/dP 7 meV per GPa, though a soft crystal's error per GPa can be many times that, and those tests say nothing of a magnet's slopes."}, "notes": ["The remaining notes are on the crystal's structure and ground state.", "Without a U, the gap in r²SCAN+rVV10 of a compound with moments on an open d shell can be several times too narrow.", "r²SCAN+rVV10 can choose the wrong magnetic order, or give one to a crystal that really has none."], "caution": "Some of these results are doubtful; see the notes after them.", "structure": {"cell": {"a": 13.41, "b": 7.689, "c": 13.509, "beta": 108.28}, "sites": [["K", "4e", 0, 0.2049, 0.25], ["Fe", "4c", 0.25, 0.25, 0], ["C", "8f", 0.0869, 0.3748, 0.6447], ["C", "8f", 0.1294, 0.2, 0.0417], ["C", "8f", 0.1959, 0.1208, 0.8738], ["C", "8f", 0.1902, 0.4646, 0.9368], ["N", "8f", 0.0552, 0.171, 0.0661], ["N", "8f", 0.1348, 0.2265, 0.6064], ["N", "8f", 0.1648, 0.0395, 0.7975], ["N", "8f", 0.1549, 0.4033, 0.3996], ["H", "8f", 0.0147, 0.3297, 0.6568], ["H", "8f", 0.0836, 0.1823, 0.5368], ["H", "8f", 0.0695, 0.4778, 0.5867], ["H", "8f", 0.1494, 0.1271, 0.6607], ["H", "8f", 0.1417, 0.4211, 0.7175], ["H", "8f", 0.2045, 0.2588, 0.5952]], "relaxed_in": "r²SCAN+rVV10", "starting_structure": "a measured one from the Crystallography Open Database"}, "values": {"gap_slope_with_pressure_meV_per_GPa": -49.6, "gap_slope_with_log_volume_eV": 0.67, "least_direct_gap_slope_with_log_volume_eV": 0.67, "log_moment_slope_with_log_volume": null, "hydrostatic_bulk_modulus_GPa": 13.5}, "ground_state": {"method": "r²SCAN+rVV10", "program": "dft", "energy_above_hull_meV_per_atom": 181, "band_gap_eV": 0.91, "magnetic_order": "ferromagnetic", "kind_of_order_is_decided_in_this_method": false}, "notes_on_the_results": {"notes": ["With 2% less and more volume (steps of 0.02 in ln V), and the shape and atoms relaxed, in the same magnetic order, the pressure changes by +0.31 and −0.23 GPa, which is a bulk modulus of 13.5 GPa. Each 1% of volume changes a by 0.38%, b by 0.54% and c by 0.22%, and the angles too.", "The r²SCAN+rVV10 gap changes by −14 meV when squeezed and by +13 meV when stretched, so dE/d ln V is 0.67 eV and dE/dP is −49.6 meV per GPa.", "The gap stays direct, so the least direct gap has nearly the same slope.", "The moments are too weak for a slope, at 0.048 μB per atom. From the squeezed cell to the stretched one, the integral of the spin density's size is 0.048, 0.048 and 0.048 μB per atom.", "A slope of under 1 eV in the volume is within the method's error, so even its sign is unsure.", "The remaining notes are on the crystal's structure and ground state.", "Its volume ends 6% smaller than in the measured structure from which it began.", "The magnetic order is undecided, since the lowest states are too close to rank with confidence. The spins lie 7.7 Å or more apart and hardly couple, so they would be paramagnetic at all but the lowest temperatures."]}, "run_times": {"this_property": ["r²SCAN+rVV10 relaxation in a fixed cell, 7 runs (60 atoms, 64 k-points, spin-polarised): from 51 s (1 step) to 4.3 min (6 steps) on 16 vCPUs, summing to 19 min.", "r²SCAN+rVV10 single point with band energies, 3 runs (60 atoms, 64 k-points, spin-polarised): from 60 s (bands at 14 k-points) to 85 s (bands at 30 k-points) on 16 vCPUs (Intel Xeon), summing to 3.6 min.", "Together these used 5.9 vCPU-hours."]}}